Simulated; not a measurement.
{"formula": "BaAu2F8", "space_group": "I422", "property": "Bader charges", "method": {"name": "r²SCAN, with Bader's analysis of the density", "program": "our DFT code", "known_error": "In our tests on over 100 crystals, our DFT code's and VASP's mean charges of an element differed by 0.01 e in the median, and by about 0.3 e at most, in perchlorates, where our DFT code's match a calculation with all the electrons."}, "notes": ["A Bader charge is not an oxidation state: in a salt it's usually smaller, and in an alloy it also counts how the atoms share the space.", "Our own script averages the atoms' charges, and gives any maximum of the density on a bond between two like atoms of a non-metal or metalloid to those atoms.", "The values leave out spin–orbit coupling.", "The remaining notes are on the crystal's structure and ground state.", "In our tests on compounds of Rh, Ir, Pd, Pt or Au with oxygen or a halogen, the gap in r²SCAN was typically 30 to 50% narrower than HSE06's, which may itself be too wide.", "With spin–orbit coupling a gap in r²SCAN is usually too narrow, so it needn't be nearer the real one than the gap without."], "caution": "The crystal's structure or ground state is in some doubt; see the notes after the results.", "values": {"mean_charges_e": {"Ba": 1.78, "Au": 1.56, "F": -0.61}, "mean_basin_volumes_Å3": {"Ba": 24.9, "Au": 17.6, "F": 15.9}}, "structure": {"cell": {"a": 5.823, "c": 11.927}, "sites": [["Ba", "2a", 0, 0, 0], ["Au", "4d", 0, 0.5, 0.25], ["F", "16k", 0.163, 0.3303, 0.8643]], "relaxed_in": "r²SCAN", "starting_structure": "a calculated one from the Alexandria database"}, "ground_state": {"method": "r²SCAN", "program": "our DFT code", "energy_above_hull_meV_per_atom": 23, "magnetic_order": "none"}, "notes_on_the_results": {"notes": ["The basins leave out 7% of the cell, where the density is under 0.001 electrons per bohr³.", "The remaining notes are on the crystal's structure and ground state.", "The crystal lies 23 meV per atom above another structure of this formula, a measured one (COD 1510360) in space group I-4."]}, "run_times": {"this_property": ["Our DFT code, r²SCAN single point with Bader charges (11 atoms, 200 k-points): 14 s on 4 vCPUs (AMD EPYC)."]}}